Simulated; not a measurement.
{"material": "amorphous Al₈₄Zr₁₆ oxide", "nominal_atomic_percent": {"Al": 32.56, "O": 61.24, "Zr": 6.2}, "how_its_cells_were_made": "The learned potential PET-MAD-S 1.6 cooled 6 melts of about 98 atoms (starting temperature 2900 to 3500 K) at 65 to 76 K/ps, with its pressure corrected to DFT's, to 45% of their starting temperature, and then to 300 K in a few ps. VASP, in r²SCAN+rVV10 without spin, then relaxed each glass's atoms and volume at 0 K. Springs kept the hot anions from pairing. So fast a quench leaves more disorder than a real glass has, and the composition may really crystallise or unmix.", "cell": "Number 1 of 6. One cell's values scatter about the glass's.", "atoms_in_the_cell": {"Al": 32, "O": 60, "Zr": 6}, "structure": {"method": "A learned potential's quench, last relaxed in r²SCAN+rVV10 by our DFT code.", "cubic_cell_side_angstrom": 10.281, "positions_angstrom": {"Al": [[5.63, 0.46, 7.5], [7.59, 8.39, 8.5], [0.48, 0.95, 7.07], [3.86, 0.82, 2.36], [5.8, 10.15, 10.17], [6.07, 5.2, 1.78], [2.52, 4.54, 5.37], [3.83, 7.26, 5.34], [3.42, 6.02, 2.72], [2.61, 9.88, 6.84], [0.16, 5.57, 8.6], [0.63, 8.71, 9.01], [5.62, 5.6, 9.4], [7.72, 1.63, 5.68], [7.09, 4.35, 4.91], [1.54, 2.24, 4.57], [0.69, 7.74, 6.04], [6.57, 2.81, 9.49], [5.04, 3.54, 6.95], [10.11, 5.13, 5.63], [4.73, 3.44, 3.6], [6.09, 6.59, 7.07], [5.1, 9.95, 4.85], [1.38, 7.28, 1.64], [2.14, 3.08, 8.1], [9.26, 3.67, 0.24], [9.13, 3.13, 3.34], [7.92, 7.36, 5.33], [2.02, 9.16, 3.91], [8.83, 6.94, 0.6], [9.6, 8.87, 3.08], [9.05, 3.06, 7.49]], "O": [[1.9, 5.57, 1.76], [5.45, 3.49, 5.27], [0.9, 3.63, 5.46], [4.08, 4.33, 2.09], [8.03, 8.13, 3.76], [5.13, 8.15, 4.57], [6.21, 4.33, 0.17], [4.6, 0.21, 8.93], [3.99, 5.89, 9.89], [6.45, 0.51, 5.88], [2.53, 7.65, 2.95], [1.73, 4.81, 8.97], [2.64, 8.91, 8.46], [6.79, 9.24, 1.05], [5.15, 1.94, 2.76], [3.49, 10.25, 3.84], [1.15, 9.78, 2.46], [8.95, 0.08, 2.25], [0.35, 8.68, 4.49], [9.08, 1.32, 6.7], [0.8, 7.09, 7.93], [5.77, 4.91, 7.79], [7.93, 1.98, 3.98], [5.74, 2.28, 7.98], [6.88, 9.95, 8.65], [3.2, 2.71, 9.51], [7.71, 3.3, 6.28], [6.48, 7.03, 8.9], [0.48, 9.43, 7.29], [6.78, 6.0, 5.5], [4.3, 6.93, 7.03], [8.3, 3.05, 9.15], [9.57, 4.78, 7.33], [9.46, 6.82, 5.78], [0.81, 0.02, 9.99], [0.38, 2.25, 3.25], [3.67, 5.69, 4.48], [2.53, 1.67, 1.48], [4.99, 6.63, 2.15], [6.15, 10.05, 3.38], [2.47, 8.43, 5.65], [1.47, 5.99, 5.71], [1.56, 7.6, 10.23], [4.29, 10.14, 6.43], [0.44, 2.56, 7.97], [9.08, 8.08, 9.46], [3.01, 3.14, 4.21], [8.55, 2.92, 1.67], [7.25, 8.04, 6.8], [1.5, 0.78, 5.53], [6.44, 1.51, 0.35], [6.41, 4.32, 3.22], [0.59, 3.04, 0.54], [9.48, 5.42, 10.13], [4.26, 10.07, 0.99], [2.3, 1.11, 7.82], [3.26, 3.82, 6.89], [8.92, 4.56, 4.32], [9.92, 7.56, 1.87], [7.37, 6.48, 1.46]], "Zr": [[2.49, 3.84, 0.75], [7.09, 1.11, 2.26], [6.3, 8.12, 2.62], [2.88, 0.58, 9.77], [0.37, 1.04, 1.5], [2.83, 6.87, 8.63]]}}, "density": {"method": "The volume that VASP's r²SCAN+rVV10 gave after the learned potential's quench.", "known_error": "It was 4% from the measured density (root mean square) in 45 oxide glasses and dense films.", "g_per_cm3": 3.62}, "thermal_conductivity": {"method": "Calculated by the harmonic theory of Allen and Feldman, in r²SCAN+rVV10 without spin, by our plane-wave PAW DFT code. That relaxed the cell's atoms again at its volume, to 0.003 eV/Å, and found its force constants by perturbation theory, at 500 eV and Γ. They were interpolated to 4×4×4 wavevectors, with the long-ranged forces of the Born charges. A mode's diffusivity sums its couplings to the others by the heat flux, and we gave that sum's delta function a Gaussian's standard deviation of 1.5 meV, which is four spacings of the lower half of the modes. The modes have Bose–Einstein statistics, and the structure is frozen at every temperature. Anharmonicity, the long free paths of sound waves, any electrons' heat and a film's interfaces are left out.", "known_error": "It usually reads low, and it failed its check on films. For about 55 bulk oxide glasses at room temperature, it gave a median 0.8 of the measured value, and 0.65 to 1.1 for eight in ten. About a quarter of those were measured as diffusivities, which we multiplied by our own heat capacities. For 19 oxide and nitride films the median was 0.8 too, but that range was 0.5 to 1.6, and it predicted the changes between one laboratory's films no better than assuming none. In–Zn and In–Ga–Zn oxides read 0.45 to 0.75, and no oxide of Hf or Zr could be checked. Other temperatures are nearly unchecked, and the cold values can be much lower still, as Si₃N₄'s was at 100 K.", "at_300_k_w_per_m_k": 1.36, "along_x_y_and_z_at_300_k_w_per_m_k": [1.35, 1.29, 1.44], "by_temperature_w_per_m_k": {"100 K": 0.514, "150 K": 0.818, "200 K": 1.05, "250 K": 1.23, "300 K": 1.36, "400 K": 1.53, "500 K": 1.62, "600 K": 1.68}}, "dielectric_response": {"method": "Perturbation theory in r²SCAN+rVV10 by our DFT code, on a shifted 2×2×2 mesh, with the ions' part from the harmonic modes at Γ. One soft mode can dominate that part in a cell.", "known_error": "These weren't themselves checked against measurements. In 356 oxide cells both constants were a median 2% above those of a method in VASP, whose static constant erred by about 25% against measured oxides. That one was 1.6 to 1.8 times too high for five of nine films with much La or Zr, and only 0.4 to 0.6 of the four highest measured constants, those of Nb₂O₅, SrTa₂O₆, LaLuO₃ and a bismuth borate.", "electronic_dielectric_constant": 3.13, "static_dielectric_constant": 10.5, "mean_born_charges_e": {"Al": 2.83, "O": -1.97, "Zr": 4.63}}, "run_times": ["r²SCAN+rVV10 relaxation, perturbation theory with a field and Allen–Feldman sums in our DFT code (98 atoms): 330 s on 16 vCPUs (AMD EPYC)."]}